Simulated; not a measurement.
{"formula": "Ba6Sb2AsSe", "space_group": "P2_1/c", "property": "magnetic ground state among collinear orders", "method": {"name": "r²SCAN+rVV10", "program": "dft", "known_error": "On metals with no moment on V to Ni or in an f shell in our tests, it told rightly whether a magnet has a net moment or is an antiferromagnet in 4 of 7, gave moments to 7 of 18 that have no magnetic order, and made weak magnets' moments several times too large. Its competing phases and elements may have used any of our builds. Put on one zero, their energies agreed within 0.13 meV per atom in nine of ten, but about one magnetic run in fifty ended in another state."}, "notes": ["The moments are spins alone, and a site's is that within a sphere whose radius is about 0.4 of its atom's shortest bond.", "A label such as Ba1 counts that element's sites, in the structure's order.", "The values with spin–orbit coupling rest on a further run, with no atom moved and the spins started along c. All the others leave it out.", "The polarisation is averaged over about 0.1 eV."], "caution": "Some of these results are doubtful; see the notes after them.", "values": {"magnetic_order": "ferromagnetic", "kind_of_order_is_decided_in_this_method": false, "net_moment_μB_per_formula_unit": 0.99, "magnetisation_T": 0.027, "site_moments_μB": {"Ba1": 0.04}, "spin_polarisation_at_fermi_level_percent": 94, "with_spin_orbit": {"net_spin_moment_μB_per_formula_unit": 0.96}, "without_it_on_the_same_k_points": {"net_spin_moment_μB_per_formula_unit": 0.96}, "list_of_orders": [{"order": "parallel spins", "energy_meV_per_magnetic_atom": 0}, {"order": "no moments", "energy_meV_per_magnetic_atom": 11.0}]}, "structure": {"cell": {"a": 8.01, "b": 9.13, "c": 14.176, "beta": 123.99}, "sites": [["Ba", "4e", 0.1081, 0.0546, 0.2485], ["Ba", "4e", 0.2411, 0.6921, 0.0672], ["Ba", "4e", 0.3917, 0.1845, 0.0688], ["Sb", "4e", 0.2942, 0.0988, 0.7485], ["As", "2a", 0, 0, 0], ["Se", "2d", 0.5, 0, 0.5]], "relaxed_in": "r²SCAN+rVV10", "starting_structure": "a calculated one from the Alexandria database"}, "ground_state": {"method": "r²SCAN+rVV10", "program": "dft", "energy_above_hull_meV_per_atom": 87}, "notes_on_the_results": {"notes": ["By their coarse meshes of k-points, the list's energies can be several meV off.", "The magnetic order is undecided, since a rougher run with opposed spins, which are slight within the atomic spheres, ended near or below parallel spins and wasn't followed up. The values are for the lowest of the other states. DFT often gives a metal weak moments that the real one lacks, so this one's may not be real.", "No state is clearly lower than this one, of those found from ten collinear starts. The list's distances and energies, per Ba, are from rougher runs with fewer k-points, on the structure relaxed from parallel spins. With the two compared states relaxed and with the full k-points, the best other state lies 10.5 meV per Ba higher. Most of the moment lies outside the spheres of the atoms that count as magnetic, so these energies aren't couplings between those atoms' spins. One rougher run, whose opposed spins are slight within the atomic spheres, ended 3.1 meV per Ba above parallel spins, and isn't counted among the other states. So parallel spins may lead by less or not at all.", "It isn't a half-metal: the minority spin has a gap of 1.24 eV, but the Fermi level lies 0.10 eV above it."]}}